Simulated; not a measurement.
{"formula": "Sr2ScCrO6", "space_group": "C2/m", "property": "Bader charges", "method": {"name": "r²SCAN+U (U = 1 eV on Cr), with Bader's analysis of the density", "program": "our DFT code", "known_error": "In our tests on over 100 crystals, our DFT code's and VASP's mean charges of an element differed by 0.01 e in the median, and by about 0.3 e at most, in perchlorates, where our DFT code's match a calculation with all the electrons."}, "notes": ["Sites are numbered by element in the order of the structure's list, and are given only where an element's atoms differ by 0.05 e or more.", "A Bader charge is not an oxidation state: in a salt it's usually smaller, and in an alloy it also counts how the atoms share the space.", "Our own script averages the atoms' charges, and gives any maximum of the density on a bond between two like atoms of a non-metal or metalloid to those atoms.", "The remaining notes are on the crystal's structure and ground state.", "r²SCAN+U can choose the wrong magnetic order, or give one to a crystal that really has none.", "With a U, an order of the d orbitals can distort a crystal far more than it really does."], "structure": {"cell": {"a": 9.546, "b": 5.569, "c": 5.582, "beta": 125.64}, "sites": [["Sr", "4i", 0.2491, 0, 0.7481], ["Sc", "2a", 0, 0, 0], ["Cr", "2d", 0, 0.5, 0.5], ["O", "4i", 0.2668, 0, 0.2307], ["O", "8j", 0.018, 0.2607, 0.2799]], "relaxed_in": "r²SCAN+U (U = 1 eV on Cr)", "starting_structure": "a calculated one from the Alexandria database"}, "values": {"mean_charges_e": {"Sr": 1.63, "Sc": 2.06, "Cr": 2.23, "O": -1.26}, "charges_of_unlike_sites_e": {"O1": -1.22, "O2": -1.28}, "mean_basin_volumes_Å3": {"Sr": 15.6, "Sc": 7.9, "Cr": 6.1, "O": 12.5}}, "ground_state": {"method": "r²SCAN+U", "program": "our DFT code", "energy_above_hull_meV_per_atom": 60, "magnetic_order": "ferromagnetic"}, "notes_on_the_results": {"notes": ["The remaining notes are on the crystal's structure and ground state.", "The crystal's relaxation began in space group Fm-3m with 10 atoms in the primitive cell, and didn't keep that symmetry.", "In our tests on oxides of tetravalent or pentavalent Cr, so narrow a gap in r²SCAN with a U was typically a quarter of HSE06's. So it may be several times too narrow, though the only one that we could set against measurement was too wide."]}, "run_times": {"this_property": ["Our DFT code, r²SCAN+U single point with Bader charges (20 atoms, 256 k-points, spin-polarised): 88 s on 16 vCPUs (Intel Xeon)."]}}